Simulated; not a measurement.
{"formula": "Ca6Ge2ON", "space_group": "Fm-3m", "property": "magnetic ground state among collinear orders", "method": {"name": "r²SCAN", "program": "dft", "known_error": "On metals with no moment on V to Ni or in an f shell in our tests, it told rightly whether a magnet has a net moment or is an antiferromagnet in 4 of 7, gave moments to 7 of 18 that have no magnetic order, and made weak magnets' moments several times too large. Its competing phases and elements may have used any of our builds. Put on one zero, their energies agreed within 0.13 meV per atom in nine of ten, but about one magnetic run in fifty ended in another state."}, "structure": {"cell": {"a": 9.49}, "sites": [["Ca", "24e", 0.2519, 0, 0], ["Ge", "8c", 0.25, 0.25, 0.25], ["O", "4a", 0, 0, 0], ["N", "4b", 0.5, 0.5, 0.5]], "relaxed_in": "r²SCAN", "starting_structure": "a calculated one from the Alexandria database"}, "values": {"magnetic_order": "none", "kind_of_order_is_decided_in_this_method": true, "net_moment_μB_per_formula_unit": 0.0}, "ground_state": {"method": "r²SCAN", "program": "dft", "energy_above_hull_meV_per_atom": 0}, "notes_on_the_results": {"notes": ["No lower state came from starting with parallel or opposed spins."]}}